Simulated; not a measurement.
{"formula": "AgSb", "space_group": "P-1", "property": "Bader charges", "method": {"name": "r²SCAN, with Bader's analysis of the density", "program": "our DFT code", "known_error": "In our tests on over 100 crystals, our DFT code's and VASP's mean charges of an element differed by 0.01 e in the median, and by about 0.3 e at most, in perchlorates, where our DFT code's match a calculation with all the electrons."}, "notes": ["A Bader charge is not an oxidation state: in a salt it's usually smaller, and in an alloy it also counts how the atoms share the space.", "Our own script averages the atoms' charges, and gives any maximum of the density on a bond between two like atoms of a non-metal or metalloid to those atoms.", "Electrons between the atoms, as in an electride, count as an atom's unless the density has a maximum there.", "The values leave out spin–orbit coupling."], "values": {"mean_charges_e": {"Ag": -0.04, "Sb": 0.04}, "mean_basin_volumes_Å3": {"Ag": 21.0, "Sb": 27.2}}, "structure": {"cell": {"a": 4.457, "b": 4.736, "c": 5.103, "alpha": 110.84, "beta": 94.36, "gamma": 103.71}, "sites": [["Ag", "2i", 0.1602, 0.0244, 0.2804], ["Sb", "2i", 0.3018, 0.5661, 0.8054]], "relaxed_in": "r²SCAN", "starting_structure": "a calculated one from the Alexandria database"}, "ground_state": {"method": "r²SCAN", "program": "our DFT code", "energy_above_hull_meV_per_atom": 121, "magnetic_order": "none"}, "run_times": {"this_property": ["Our DFT code, r²SCAN single point with Bader charges (4 atoms, 2,310 k-points): 15 s on 16 vCPUs (AMD EPYC)."]}}